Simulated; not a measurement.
{"formula": "MgBeO2", "space_group": "Pna2_1", "property": "point defect", "of": {"defect": "Co on Mg's site"}, "method": {"name": "r²SCAN supercell at one k-point, searched from several starting structures in PBEsol, corrected for its size, and set against HSE06's band edges", "program": "VASP 6.6.1, with our DFT code for the band edges and the permittivity, and pydefect 0.10.1 for the correction", "known_error": "Twenty-nine levels of Ti to Cu, nearly all in tetrahedral semiconductors, were 0.2 eV from measured ones on average, but both in gaps of over 3.5 eV were 0.8 too high; formation energies were 0.5 eV off for Schottky and Frenkel pairs, nearly all in halides, and a like calculation of neutral oxygen vacancies was 0.8 eV off."}, "notes": ["Charges from +3 to −3 were calculated, in a supercell of 128 atoms whose images lie 11.1 Å apart. There, at one mean-value k-point, away from Γ, VASP relaxed 39 defect structures with PBEsol, and then, with r²SCAN, the best at each charge that the defect held. A relaxation stops, often at its first step in the second functional, once it is predicted to gain under 4 meV more in the first or 8 meV in the second, and that gain is counted. One that runs out of steps may have up to 50 meV left. The size correction (after Kumagai and Oba) uses a static permittivity of 6.5 to 7.8 by axis.", "Only the nearest neighbours are listed, so longer bonds may be left out.", "The remaining notes are on the crystal's structure and ground state.", "The gap in r²SCAN is typically 20 to 30% too narrow, by our tests."], "caution": "Some of these results are doubtful; see the notes after them.", "structure": {"cell": {"a": 5.135, "b": 6.017, "c": 4.679}, "sites": [["Mg", "4a", 0.099, 0.1213, 0], ["Be", "4a", 0.0703, 0.6247, 0.0152], ["O", "4a", 0.0468, 0.5982, 0.3634], ["O", "4a", 0.1083, 0.1504, 0.4261]], "relaxed_in": "r²SCAN", "starting_structure": "a calculated one from the Alexandria database"}, "values": {"stable_charges": null, "transition_levels": null, "formation_energy_with_fermi_level_at_valence_band_top_eV": null, "formation_energy_with_fermi_level_in_mid_gap_eV": null}, "ground_state": {"method": "r²SCAN", "program": "our DFT code", "energy_above_hull_meV_per_atom": 103, "magnetic_order": "none"}, "notes_on_the_results": {"notes": ["The band edges are HSE06's, by our DFT code, 6.6 eV apart. Aligned by the mean electrostatic potential, HSE06's valence-band top lies 0.84 eV below r²SCAN's, and its conduction-band bottom 0.15 eV above r²SCAN's, whose gap is 5.56 eV with the supercell's settings. Unless it is said below, a deep level stays put while those edges move, so its depth changes by that edge's shift.", "The defect's levels aren't settled, since at a charge of −2 and −3 a run didn't finish or didn't settle.", "The study goes on without counting those runs of the defect, so none of the numbers below is settled. As the Fermi level rises through the gap, the defect's charge goes from +2 to +1, then 0, then −1. (+2/+1) lies 0.64 eV above the valence-band top and 5.91 eV below the conduction-band bottom. (+1/0) lies 2.14 eV above the valence-band top and 4.41 eV below the conduction-band bottom. (0/−1) lies 5.50 eV above the valence-band top and 1.05 eV below the conduction-band bottom.", "At a charge of +1, with four unpaired electrons and 78% of the atoms' spin on one Co, it has 4 O at 1.87 to 1.93 Å, where Mg had 4 O at 1.93 to 2.00 Å. At a charge of 0, with three unpaired electrons and 91% of the atoms' spin on one Co, it has 4 O at 1.96 to 2.02 Å, where Mg had 4 O at 1.93 to 2.00 Å. At a charge of +2, with five unpaired electrons and 66% of the atoms' spin on one Co, it has 4 O at 1.82 Å, where Mg had 4 O at 1.93 to 2.00 Å. At a charge of −1, with two unpaired electrons and 96% of the atoms' spin on one Co, it has 4 O at 1.95 to 2.25 Å, where Mg had 4 O at 1.93 to 2.00 Å.", "Formation energy, not settled: −0.02 eV with the Fermi level in mid-gap (−2.81 eV at the valence-band top and −1.08 eV at the conduction-band bottom), under the conditions of growth that favour the defect most, with chemical potentials, counted from the elements at 0 K, of 0.00 eV for Co and −3.56 eV for Mg, in equilibrium with elemental Co, solid MgO from the Materials Project and solid Co₃O₄ from the Materials Project. Where the energy is below zero, the defect would form until it had moved the Fermi level. These energies put the crystal 103 meV per atom above its competing phases of other formulas, so it is taken as level with them, which narrows the chemical potentials' range or fixes them.", "At a charge of +1 the defect can capture an electron from the conduction-band bottom, which frees 4.41 eV. Its luminescence isn't settled, since its levels aren't, so these numbers are only for information. The atoms then move, by 1.4 amu^½ Å in mass-weighted distance, and give 1.14 eV to phonons, so the emission peaks at 3.26 eV. Of that relaxation, 0.39 eV is the correction for the cell's size, mostly for the ions' polarisation beyond it. The motion and its forces are only those within the cell. By the forces that set off that motion, the phonons' mean energy is 89 meV, and so the Huang–Rhys factor is 13. That makes the band 0.75 eV wide at half its height in the cold, and 0.78 eV at 300 K. The two states' parabolas cross 2.3 eV up, which is the classical barrier to capture without light. Any error in HSE06's gap passes into these energies.", "At a charge of −2 and −3 at least one starting structure didn't settle, or rearranged the whole cell, and is left out. Where Co has a partly filled d or f shell, its levels are less sure, since r²SCAN misplaces such a shell."]}, "run_times": {"this_property": ["Our DFT code, r²SCAN single point (16 atoms, 72 k-points): 13 s on 4 vCPUs (Intel Xeon).", "Our DFT code, HSE06 single point with band energies (16 atoms, 36 k-points, bands at 1 k-point): 20 s on 16 vCPUs (Intel Xeon).", "Our DFT code, r²SCAN single point with band energies (16 atoms, 180 k-points, bands at 4 k-points): 17 s on 4 vCPUs (Intel Xeon).", "Our DFT code, r²SCAN DFPT Γ-point phonons, permittivity and Born charges with their ground state (16 atoms, 72 k-points, further k-points of its own for the field's response): 23 s on 16 vCPUs (AMD EPYC).", "pydefect, finite-size charge corrections, 40 runs: 2 to 4 s each on 4 vCPUs, summing to 96 s.", "Its runs, timed or not, include those on the perfect crystal, and any on an element, but not those behind its hull of competing phases."]}}